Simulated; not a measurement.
{"formula": "BaSr2Mn2Si4O14", "space_group": "C2", "property": "relaxed structure and formation energy", "method": {"name": "r²SCAN+U (U = 1.7 eV on Mn)", "program": "dft", "known_error": "On oxides and halides with a U in our tests, it missed measured formation enthalpies by 0.03 eV per atom and volumes by 1% on average."}, "notes": ["A learned potential took the relaxation's first steps, and DFT finished it. No distortion of lower symmetry was looked for, except any that an order of spins or orbitals brings, so the crystal may be unstable against one.", "The hull is built from a list of measured and predicted phases of these elements, in the same method. Most of those were relaxed by a learned potential and then loosely by DFT, which in a few left the potential's cell as it was.", "The energies of the metals with a U, and of O₂, F₂ and Cl₂, each have a shift that is fitted to measured formation enthalpies.", "A label such as Mn1 counts that element's sites, in the structure's order.", "Our list of phases has no other structure of this formula, so none was compared.", "In our tests on oxides, the gap in r²SCAN with a U missed measured ones by 0.5 eV on average, and was about as often too wide as too narrow.", "r²SCAN+U can choose the wrong magnetic order, or give one to a crystal that really has none."], "caution": "Some of these results are doubtful; see the notes after them.", "values": {"formation_energy_eV_per_atom": -3.049, "energy_above_hull_meV_per_atom": 0, "band_gap_eV": 2.08, "gap_is_direct": false, "least_direct_gap_eV": 2.1, "density_g_per_cm3": 4.28, "volume_Å3_per_atom": 12.8, "magnetic_order": "ferromagnetic", "kind_of_order_is_decided_in_this_method": false, "net_moment_μB_per_formula_unit": 8.0, "dimensions_of_bonding": 3, "is_polar": true, "nearest_neighbours_Å": {"Si–O": 1.59, "Mn–O": 1.86, "Sr–O": 2.44, "Ba–O": 2.67}, "neighbours": {"Ba": "10 O (8 at 2.67 to 3.02 and 2 at 3.43 Å) [2 more O at 3.67 Å]", "Sr": "8 O at 2.44 to 2.75 Å", "Mn1": "6 O (2 at 1.89, 2 at 1.97 and 2 at 2.31 Å) [MnO₆ octahedron, uneven bonds, angles 82 to 100°]", "Mn2": "6 O (2 at 1.86, 2 at 2.14 and 2 at 2.15 Å, the nearest two 172° apart) [MnO₆ octahedron, uneven bonds, angles 84 to 100°]", "Si1 and Si2": "4 O at 1.59 to 1.68 Å [SiO₄ tetrahedron, angles 101 to 119°]", "O1": "2 Mn at 1.86 and 1.89 Å (106° apart), 1 Sr at 2.44 Å and 1 Ba at 3.02 Å", "O2": "1 Si at 1.61 Å, 1 Mn at 1.97 Å (Si–O–Mn 121°) and 1 Ba at 2.72 Å", "O3": "1 Si at 1.61 Å, 1 Mn at 2.14 Å (Si–O–Mn 137°), 1 Ba at 2.67 Å and 1 Sr at 2.70 Å", "O4": "1 Si at 1.61 Å, 2 Mn at 2.15 and 2.31 Å and 1 Sr at 2.62 Å", "O5": "2 Si at 1.67 Å (129° apart), 1 Sr at 2.75 Å and 1 Ba at 3.43 Å", "O6": "1 Si at 1.59 Å, 2 Sr at 2.56 and 2.57 Å and 1 Ba at 2.86 Å", "O7": "2 Si at 1.68 Å (127° apart) and 2 Sr at 2.68 and 2.74 Å"}, "shortest_distances_of_other_pairs_Å": {"Mn–Mn": 2.99, "Si–Si": 3.01, "Mn–Si": 3.13, "Sr–Si": 3.34, "Sr–Mn": 3.4, "Ba–Si": 3.58, "Ba–Mn": 3.66, "Ba–Sr": 3.91}, "lowest_mixture_of_other_formulas": [{"formula": "Sr3Mn2Si4O14", "space_group": "C2/c", "share_of_atoms": 0.667, "formation_energy_eV_per_atom": -3.049, "structure_is_by_analogy": true}, {"formula": "Ba2Mn2Si2O9", "space_group": "Pbca", "share_of_atoms": 0.217, "formation_energy_eV_per_atom": -2.908}, {"formula": "BaSi2O5", "space_group": "Pnma", "share_of_atoms": 0.116, "formation_energy_eV_per_atom": -3.268, "structure_is_from": "the Materials Project"}], "energy_above_that_mixture_meV_per_atom": -5}, "measured": ["Measured at an unlisted temperature: a = 14.590 Å, b = 7.769 Å, c = 5.141 Å and β = 93.28° (Kristallografiya 37, 613, 1992; COD 1536791). The relaxed volume is 1.2% larger. In the measured cell, the relaxed fractional coordinates put every atom within 0.05 Å of its measured place.", "Measured: volume 12.64 Å³/atom (diffraction).", "Measured: volume 12.65 Å³/atom (diffraction)."], "structure": {"cell": {"a": 14.664, "b": 7.789, "c": 5.165, "beta": 93.34}, "sites": [["Ba", "2a", 0, 0.0032, 0], ["Sr", "4c", 0.2039, 0.3246, 0.9814], ["Mn", "2a", 0, 0.53, 0], ["Mn", "2b", 0, 0.3365, 0.5], ["Si", "4c", 0.1309, 0.6532, 0.462], ["Si", "4c", 0.1742, 0.0303, 0.5142], ["O", "4c", 0.0599, 0.3533, 0.193], ["O", "4c", 0.0621, 0.7055, 0.221], ["O", "4c", 0.0966, 0.146, 0.6347], ["O", "4c", 0.099, 0.5141, 0.6688], ["O", "4c", 0.1623, 0.8306, 0.6237], ["O", "4c", 0.184, 0.0348, 0.2089], ["O", "4c", 0.2272, 0.5887, 0.33]], "relaxed_in": "r²SCAN+U (U = 1.7 eV on Mn)", "before_relaxation": {"source": "a measured one from the Crystallography Open Database", "space_group": "C2", "cell": {"a": 14.59, "b": 7.769, "c": 5.141, "beta": 93.28}, "sites": [["Ba", "2a", 0, 0, 0], ["Sr", "4c", 0.2048, 0.318, 0.9825], ["Mn", "2a", 0, 0.5302, 0], ["Mn", "2b", 0, 0.3354, 0.5], ["Si", "4c", 0.1308, 0.6538, 0.4621], ["Si", "4c", 0.1732, 0.0297, 0.5154], ["O", "4c", 0.0598, 0.3529, 0.195], ["O", "4c", 0.0619, 0.7075, 0.221], ["O", "4c", 0.0947, 0.146, 0.634], ["O", "4c", 0.1002, 0.515, 0.673], ["O", "4c", 0.1619, 0.8297, 0.627], ["O", "4c", 0.1829, 0.0348, 0.207], ["O", "4c", 0.2265, 0.5895, 0.331]]}}, "notes_on_the_results": {"notes": ["Another state ties with parallel spins, which are shown by convention.", "The formation energy is relative to bcc Ba, fcc Sr (ferromagnetic in r²SCAN+U, unlike the real metal; the moments lower it by about 8 meV per atom), Mn's fitted energy, diamond Si and O₂'s fitted energy.", "The relaxed crystal is itself among the listed phases, one from the Materials Project, and the Materials Project or the COD lists a sample in its space group.", "The magnetic order is undecided, since the lowest states are too close to rank with confidence.", "Occupations of the d shells' natural orbitals, out of 1 for each spin, with U = 1.7 eV on Mn: Mn1, majority 1.00, 0.99 × 2, 0.98, 0.48 and minority 0.25, 0.12, 0.09, 0.06 × 2; Mn2, majority 1.00, 0.99 × 3, 0.45 and minority 0.24, 0.12, 0.09 × 2, 0.04.", "The electrons with a U may settle in several states, and this is the lowest that a search found in this cell.", "The band gap is indirect, from a point near k = (0.75, 0.25, −0.3) to the zone-boundary point k = (0, 0, 0.5). Both edges of the gap belong to the majority spin. The least direct gap within one spin lies at the zone-boundary point k = (0, 0, 0.5). Here k is in the reciprocal axes of the conventional cell."]}, "run_times": {"relaxation_and_ground_state": ["The learned potential PET-OMat, first guess at the structure, which DFT may not use (23 atoms): 11 s on 4 vCPUs (AMD EPYC).", "r²SCAN+U single point, 6 runs (23 atoms, spin-polarised): from 32 s (36 k-points, light settings) to 83 s (36 k-points) on 4 vCPUs, summing to 5.6 min.", "r²SCAN+U single point, 15 runs (spin-polarised): from 16 s (46 atoms, 20 k-points, light settings) to 3.9 min (46 atoms, 120 k-points) on 16 vCPUs, summing to 13 min.", "r²SCAN+U search for the lowest filling of the orbitals, 2 runs (23 atoms, 9 k-points, spin-polarised, light settings): 23 to 34 s each on 4 vCPUs (Intel Xeon).", "r²SCAN+U relaxation (23 atoms, 36 k-points, spin-polarised, 7 steps): 60 s on 16 vCPUs (AMD EPYC).", "r²SCAN+U single point with band energies, 2 runs (23 atoms, 240 k-points, spin-polarised): 1.8 min (bands at 79 k-points) and 2.4 min (bands at 20 k-points) on 16 vCPUs.", "Together these used 5.3 vCPU-hours."]}}